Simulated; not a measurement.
{"formula": "CaYAu5Ga2", "space_group": "P4/mmm", "property": "relaxed structure and formation energy", "method": {"name": "r²SCAN", "program": "dft", "known_error": "On alloys and other crystals with few anions or none in our tests, it missed measured formation enthalpies by 0.05 eV per atom and volumes by 1.5% on average. Its competing phases and elements may have used any of our builds. Put on one zero, their energies agreed within 0.13 meV per atom in nine of ten, but about one magnetic run in fifty ended in another state."}, "notes": ["A learned potential took the relaxation's first steps, and DFT finished it. No distortion of lower symmetry was looked for, except any that an order of spins or orbitals brings, so the crystal may be unstable against one.", "The values with spin–orbit coupling rest on a further run, with no atom moved. All the others leave it out.", "The hull is built from a list of measured and predicted phases of these elements, in the same method. Most of those were relaxed by a learned potential and then loosely by DFT, which in a few left the potential's cell as it was.", "In our tests the cohesive energies of 22 transition metals missed by 0.4 eV per atom on average, and a compound carries its elements' errors in proportion.", "The states at the Fermi level are averaged over about 0.1 eV.", "A label such as Au1 counts that element's sites, in the structure's order.", "The formation energy is relative to fcc Ca, hcp Y (ferromagnetic in r²SCAN, unlike the real metal; the moments lower that metal by about 40 meV per Y atom), fcc Au and α-Ga.", "Our list of phases has no other structure of this formula, so none was compared."], "structure": {"cell": {"a": 4.451, "c": 8.961}, "sites": [["Ca", "1a", 0, 0, 0], ["Y", "1b", 0, 0, 0.5], ["Au", "1c", 0.5, 0.5, 0], ["Au", "4i", 0, 0.5, 0.2294], ["Ga", "2h", 0.5, 0.5, 0.3656]], "relaxed_in": "r²SCAN", "before_relaxation": {"source": "a calculated one from the Alexandria database", "space_group": "P4/mmm", "cell": {"a": 4.49, "c": 9.064}, "sites": [["Ca", "1a", 0, 0, 0], ["Y", "1b", 0, 0, 0.5], ["Au", "1c", 0.5, 0.5, 0], ["Au", "4i", 0, 0.5, 0.2293], ["Ga", "2h", 0.5, 0.5, 0.3666]]}}, "values": {"formation_energy_eV_per_atom": -0.585, "energy_above_hull_meV_per_atom": 94, "cohesive_energy_eV_per_atom": 3.81, "band_gap_eV": 0.0, "states_at_fermi_level_per_eV_per_atom": 0.39, "unenhanced_sommerfeld_coefficient_mJ_per_K2_per_mol_of_atoms": 0.93, "density_g_per_cm3": 11.72, "volume_Å3_per_atom": 19.72, "magnetic_order": "none", "formation_energy_with_spin_orbit_eV_per_atom": -0.594, "band_gap_with_spin_orbit_eV": 0.0, "states_at_fermi_level_with_spin_orbit_per_eV_per_atom": 0.41, "dimensions_of_bonding": 3, "is_polar": false, "nearest_neighbours_Å": {"Ga–Ga": 2.41, "Au–Ga": 2.54, "Au–Au": 3.03, "Ca–Au": 3.03, "Y–Au": 3.29}, "neighbours": {"Ca": "12 Au (8 at 3.03 and 4 at 3.15 Å) [cuboctahedron]", "Y": "8 Au at 3.29 Å and 8 Ga at 3.37 Å", "Au1": "8 Au at 3.03 Å, 4 Ca at 3.15 Å and 2 Ga at 3.28 Å", "Au2": "2 Ga at 2.54 Å (123° apart), 2 Ca at 3.03 Å, 6 Au (2 at 3.03 and 4 at 3.15 Å) and 2 Y at 3.29 Å [distorted cuboctahedron]", "Ga": "1 Ga at 2.41 Å, 5 Au (4 at 2.54 and 1 at 3.28 Å) and 4 Y at 3.37 Å"}, "lowest_mixture_of_other_formulas": [{"formula": "CaAu3Ga", "space_group": "Pa-3", "share_of_atoms": 0.556, "formation_energy_eV_per_atom": -0.614, "structure_is_from": "the Materials Project"}, {"formula": "YAu2Ga2", "space_group": "P4/nmm", "share_of_atoms": 0.278, "formation_energy_eV_per_atom": -0.667, "structure_is_from": "OQMD"}, {"formula": "YAu2", "space_group": "I4/mmm", "share_of_atoms": 0.167, "formation_energy_eV_per_atom": -0.919, "structure_is_from": "the Materials Project"}], "energy_above_that_mixture_meV_per_atom": 94}, "notes_on_the_results": {"notes": ["No lower state came from starting with parallel or opposed spins."]}, "run_times": {"relaxation_and_ground_state": ["The learned potential PET-MAD, first guess at the structure, which DFT may not use (9 atoms): 16 s on 4 vCPUs (Intel Xeon).", "r²SCAN single point, 12 runs: from 7 s (9 atoms, 192 k-points, light settings) to 59 s (18 atoms, 98 k-points, spin-polarised, light settings) on 4 vCPUs, summing to 4.2 min.", "r²SCAN single point (18 atoms, 128 k-points, spin-polarised, light settings): 16 s on 16 vCPUs (AMD EPYC).", "r²SCAN relaxation (9 atoms, 216 k-points, 5 steps): 13 s on 4 vCPUs (Intel Xeon).", "r²SCAN single point with band energies (9 atoms, 294 k-points, bands at 126 k-points): 8 s on 16 vCPUs (AMD EPYC).", "r²SCAN single point with density of states (9 atoms, 128 k-points, 1,024-point k-mesh for the density of states): 37 s on 4 vCPUs (Intel Xeon).", "r²SCAN+SOC single point with density of states (9 atoms, 128 k-points, 1,024-point k-mesh for the density of states): 28 s on 16 vCPUs (AMD EPYC).", "Together these used 35 vCPU-minutes."]}}